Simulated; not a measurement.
{"formula": "BaGeO3", "space_group": "C2/c", "property": "dielectric response", "method": {"name": "r²SCAN perturbation theory, at 0 K", "program": "dft", "known_error": "In our tests against measurements, in r²SCAN, electronic permittivities of main-group and closed-shell compounds were typically 4% too high (65 crystals), and static ones under 20 were 4% off (85, mostly measured at room temperature)."}, "notes": ["The indices and the reflectance, at normal incidence, hold well below the gap and above the vibrations, and the polarisability is by Clausius and Mossotti's relation. A single permittivity is a mean over directions, and the single index and the reflectance follow from the mean electronic permittivity. The principal indices are listed lowest first, and the birefringence is their spread.", "Tensors have x along a and y in the plane of a and b, and a Born tensor is that of the atom at its site's listed position, with a row for each direction of the field. An element's sites are numbered in the structure's order.", "The listed frequencies are harmonic, at Γ and transverse, with each degenerate set given once. Stability away from Γ wasn't calculated.", "The remaining notes are on the crystal's structure and ground state.", "The gap in r²SCAN is typically 20 to 30% too narrow, by our tests."], "structure": {"cell": {"a": 13.221, "b": 7.651, "c": 11.681, "beta": 111.69}, "sites": [["Ba", "4c", 0.25, 0.25, 0], ["Ba", "8f", 0.0869, 0.2404, 0.4993], ["Ge", "4e", 0, 0.8319, 0.25], ["Ge", "8f", 0.1243, 0.4577, 0.2468], ["O", "4e", 0, 0.3635, 0.25], ["O", "8f", 0.0479, 0.069, 0.8919], ["O", "8f", 0.1093, 0.3078, 0.7484], ["O", "8f", 0.1253, 0.409, 0.1037], ["O", "8f", 0.2212, 0.4085, 0.3885]], "relaxed_in": "r²SCAN", "starting_structure": "a calculated one from the Alexandria database"}, "values": {"static_permittivity": 8.28, "electronic_permittivity": 2.91, "ionic_permittivity": 5.37, "refractive_index": 1.7, "principal_refractive_indices": [1.684, 1.685, 1.744], "birefringence": 0.061, "reflectance_below_the_gap": 0.068, "electronic_polarisability_Å3_per_formula_unit": 8.48, "static_permittivity_tensor": [[8.76, 0, 0.09], [0, 8.82, 0], [0.09, 0, 7.25]], "electronic_permittivity_tensor": [[2.84, 0, 0], [0, 2.84, 0], [0, 0, 3.04]], "born_charges_e": [{"site": "Ba1", "mean": 2.63, "tensor": [[2.84, -0.35, 0.15], [-0.36, 2.41, -0.08], [-0.02, 0.02, 2.65]]}, {"site": "Ba2", "mean": 2.63, "tensor": [[2.51, -0.17, -0.04], [-0.17, 2.72, -0.03], [0.02, 0.01, 2.67]]}, {"site": "Ge1", "mean": 2.99, "tensor": [[2.74, 0, 0], [0, 2.98, 0], [0, 0, 3.25]]}, {"site": "Ge2", "mean": 2.99, "tensor": [[2.92, -0.11, -0.02], [-0.1, 2.79, 0], [-0.01, 0, 3.25]]}, {"site": "O1", "mean": -1.9, "tensor": [[-2.79, 0, 0.03], [0, -1.25, 0], [0.01, 0, -1.66]]}, {"site": "O2", "mean": -1.87, "tensor": [[-1.5, 0.01, -0.01], [0, -1.99, 0.6], [-0.02, 0.43, -2.11]]}, {"site": "O3", "mean": -1.9, "tensor": [[-1.63, -0.66, 0.01], [-0.66, -2.4, 0.01], [0.01, 0, -1.66]]}, {"site": "O4", "mean": -1.85, "tensor": [[-1.83, 0.21, 0.51], [0.21, -1.59, -0.29], [0.37, -0.22, -2.13]]}, {"site": "O5", "mean": -1.87, "tensor": [[-1.87, 0.22, -0.53], [0.2, -1.6, 0.31], [-0.38, 0.22, -2.13]]}], "infrared_active_frequencies_cm-1": [64, 66, 89, 91, 95, 96, 99, 100, 101, 124, 126, 130, 134, 143, 146, 155, 162, 171, 187, 190, 240, 247, 258, 259, 263, 267, 295, 300, 308, 345, 351, 369, 379, 459, 478, 481, 722, 728, 742, 794, 795, 803, 807, 827, 831], "permittivity_that_each_adds": [0.0, 0.0, 0.05, 0.0, 0.3, 0.07, 0.06, 0.12, 0.24, 0.72, 0.72, 0.04, 0.06, 0.0, 0.0, 0.4, 0.2, 0.34, 0.01, 0.01, 0.0, 0.0, 0.01, 0.0, 0.26, 0.38, 0.32, 0.0, 0.2, 0.0, 0.01, 0.01, 0.21, 0.0, 0.09, 0.09, 0.12, 0.12, 0.0, 0.18, 0.0, 0.0, 0.0, 0.01, 0.01], "other_optical_frequencies_cm-1": [89, 89, 91, 92, 97, 98, 99, 120, 122, 139, 141, 145, 151, 163, 183, 190, 192, 241, 247, 267, 275, 277, 279, 300, 304, 310, 345, 352, 369, 415, 462, 476, 484, 724, 726, 742, 794, 805, 806, 828, 830, 869], "highest_polar_longitudinal_frequency_cm-1": 869}, "measured": ["Measured on BaGeO3 (hexagonal): refractive index 1.678 (at 589 nm, least principal value).", "Measured on BaGeO3 (hexagonal): refractive index 1.726 (at 589 nm, greatest principal value)."], "ground_state": {"method": "r²SCAN", "program": "dft", "energy_above_hull_meV_per_atom": 0, "magnetic_order": "none"}, "notes_on_the_results": {"notes": ["Of the 5.37 that the ions add to the mean permittivity, 0.72 comes from the vibration at 126 cm⁻¹ (kinetic energy 70% Ba, 17% Ge and 13% O) and 0.72 from that at 124 cm⁻¹ (68% Ba, 17% Ge and 15% O). The lowest vibration that adds 0.1 or more is at 95 cm⁻¹ (81% Ba and 14% Ge), and adds 0.30. The polar vibrations' mean frequency, weighted by what each adds and taken over inverse squares, is 150 cm⁻¹.", "The lowest optical vibration's kinetic energy is 91% Ba, and the highest one's 76% O and 24% Ge.", "The structure's symmetry forbids piezoelectricity."]}, "run_times": {"this_property": ["r²SCAN DFPT Γ-point phonons, permittivity and Born charges with their ground state (30 atoms, 18 k-points, further k-points of its own for the field's response): 1.8 min on 16 vCPUs (AMD EPYC)."]}}